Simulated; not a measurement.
{"formula": "CaMgNi3B", "space_group": "P6/mmm", "property": "relaxed structure and formation energy", "method": {"name": "r²SCAN", "program": "dft", "known_error": "On alloys and other crystals with few anions or none in our tests, it missed measured formation enthalpies by 0.05 eV per atom and volumes by 1.5% on average. Its competing phases and elements may have used any of our builds. Put on one zero, their energies agreed within 0.13 meV per atom in nine of ten, but about one magnetic run in fifty ended in another state."}, "notes": ["A learned potential took the relaxation's first steps, and DFT finished it. No distortion of lower symmetry was looked for, except any that an order of spins or orbitals brings, so the crystal may be unstable against one.", "The hull is built from a list of measured and predicted phases of these elements, in the same method. Most of those were relaxed by a learned potential and then loosely by DFT, which in a few left the potential's cell as it was.", "In our tests the cohesive energies of 22 transition metals missed by 0.4 eV per atom on average, and a compound carries its elements' errors in proportion.", "The states at the Fermi level are averaged over about 0.1 eV.", "A label such as Ca1 counts that element's sites, in the structure's order.", "Our list of phases has no other structure of this formula, so none was compared."], "structure": {"cell": {"a": 5.251, "c": 6.927}, "sites": [["Ca", "1a", 0, 0, 0], ["Ca", "1b", 0, 0, 0.5], ["Mg", "2c", "1/3", "2/3", 0], ["Ni", "6i", 0.5, 0, 0.3123], ["B", "2d", "1/3", "2/3", 0.5]], "relaxed_in": "r²SCAN", "before_relaxation": {"source": "a calculated one, made by putting other elements into a structure from the Materials Project or the Crystallography Open Database and relaxing it with the learned potential PET-OMat", "space_group": "P6/mmm", "cell": {"a": 5.285, "c": 6.962}, "sites": [["Ca", "1a", 0, 0, 0], ["Ca", "1b", 0, 0, 0.5], ["Mg", "2c", "1/3", "2/3", 0], ["Ni", "6i", 0.5, 0, 0.3118], ["B", "2d", "1/3", "2/3", 0.5]]}}, "values": {"formation_energy_eV_per_atom": -0.314, "energy_above_hull_meV_per_atom": 0, "cohesive_energy_eV_per_atom": 4.3, "band_gap_eV": 0.0, "states_at_fermi_level_per_eV_per_atom": 0.42, "unenhanced_sommerfeld_coefficient_mJ_per_K2_per_mol_of_atoms": 0.98, "density_g_per_cm3": 5.05, "volume_Å3_per_atom": 13.78, "magnetic_order": "none", "dimensions_of_bonding": 3, "is_polar": false, "nearest_neighbours_Å": {"Ni–B": 2.0, "Mg–Ni": 2.64, "Ca–Ni": 2.93, "Ca–Mg": 3.03}, "neighbours": {"Ca1": "6 Mg at 3.03 Å, 12 Ni at 3.40 Å and 2 Ca at 3.46 Å", "Ca2": "12 Ni at 2.93 Å, 6 B at 3.03 Å and 2 Ca at 3.46 Å", "Mg": "6 Ni at 2.64 Å, 3 Mg at 3.03 Å and 3 Ca at 3.03 Å", "Ni": "2 B at 2.00 Å (99° apart), 5 Ni (1 at 2.60 and 4 at 2.63 Å), 2 Mg at 2.64 Å and 4 Ca (2 at 2.93 and 2 at 3.40 Å)", "B": "6 Ni at 2.00 Å and 3 Ca at 3.03 Å"}, "lowest_mixture_of_other_formulas": [{"formula": "Ca3Ni7B2", "space_group": "R-3m", "share_of_atoms": 0.375, "formation_energy_eV_per_atom": -0.316, "structure_is_from": "the Materials Project"}, {"formula": "CaMg2Ni7B2", "space_group": "R-3m", "share_of_atoms": 0.375, "formation_energy_eV_per_atom": -0.312, "structure_is_from": "our own calculations"}, {"formula": "CaMg2", "space_group": "P6_3/mmc", "share_of_atoms": 0.125, "formation_energy_eV_per_atom": -0.131, "structure_is_from": "the Materials Project"}, {"formula": "MgNi3B2", "space_group": "P6_422", "share_of_atoms": 0.125, "formation_energy_eV_per_atom": -0.393, "structure_is_from": "the Materials Project"}], "energy_above_that_mixture_meV_per_atom": -13}, "notes_on_the_results": {"notes": ["The formation energy is relative to fcc Ca, hcp Mg, ferromagnetic fcc Ni and α-rhombohedral B.", "No lower state came from starting with parallel spins."]}, "run_times": {"relaxation_and_ground_state": ["The learned potential PET-OMat, first guess at the structure, which DFT may not use (12 atoms): 8 s on 4 vCPUs (AMD EPYC).", "r²SCAN single point, 5 runs (12 atoms): from 8 s (245 k-points, light settings) to 18 s (700 k-points) on 4 vCPUs (AMD EPYC), summing to 70 s.", "r²SCAN relaxation (12 atoms, 294 k-points, 6 steps): 9 s on 16 vCPUs (AMD EPYC).", "r²SCAN single point with band energies (12 atoms, 384 k-points, bands at 146 k-points): 12 s on 16 vCPUs (AMD EPYC).", "Together these used 11 vCPU-minutes."]}}